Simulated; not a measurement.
{"formula": "La3Nb2N5Se2", "space_group": "I4/mmm", "property": "refractive index and optical absorption", "method": {"name": "r²SCAN by independent particles, moved to HSE06's gap, without excitons, local fields, phonons or spin–orbit coupling", "program": "dft"}, "notes": ["Optical spectrum by independent particles, in the DFT code with r²SCAN, without excitons, local fields, phonons or spin–orbit coupling. Every transition is moved up by 0.37 eV, which makes the least direct gap 0.47 eV, as in HSE06. That is also its band gap."], "caution": "Some of these results are doubtful; see the notes after them.", "values": {"refractive_index_at_589_nm": null, "onset_of_direct_absorption_at_1_per_μm_eV": null}, "structure": {"cell": {"a": 4.118, "c": 24.051}, "sites": [["La", "2a", 0, 0, 0], ["La", "4e", 0, 0, 0.1608], ["Nb", "4e", 0, 0, 0.419], ["N", "2b", 0, 0, 0.5], ["N", "8g", 0, 0.5, 0.0891], ["Se", "4e", 0, 0, 0.2979]], "relaxed_in": "r²SCAN", "starting_structure": "a calculated one from the Alexandria database"}, "ground_state": {"method": "r²SCAN", "program": "dft", "energy_above_hull_meV_per_atom": 0, "magnetic_order": "none"}, "notes_on_the_results": {"notes": ["The unshifted direct gap is under 0.15 eV. The dipoles grow as one over that gap, and a shift doesn't shrink them, so the absorption near the edge can be far too high. So none of the figures in these notes is given as a value.", "The transition across r²SCAN's least direct gap, at Γ, is weak: its Kane energy 2|p|²/m is 0.82 eV, as a mean over polarisations (1.2 across c and 0.00 along c). That is summed over the 2 transitions within about 0.03 eV of the lowest. The first one at that point whose mean Kane energy is 1 eV or more lies 0.90 eV higher.", "Averaged over polarisations, absorption reaches 1 per μm (10⁴ cm⁻¹) at 0.47 eV, which is at the band gap of 0.47 eV, and 10 per μm at 1.82 eV. At 589 nm (2.10 eV) it is 16 per μm.", "Some polarisation reaches 1 per μm at 0.47 eV, and at 1.32 eV all of them do, a spread of 0.85 eV. By axis, it is first reached at 0.47 eV across c and 1.32 eV along c.", "Up to 7 eV, the mean ε₂, smoothed by 0.1 eV, has peaks of 3.2 at 0.6 eV, 6.6 at 2.3 eV and 11 at 4.1 eV.", "With the ions held, the mean permittivity is 12.97 in the static limit, for a long-wave index of 3.60 and a birefringence of 0.703. At 589 nm the mean refractive index is 3.52 (3.60 across c and 3.38 along c), with a birefringence of 0.223. That photon's energy lies above the direct gap, so the index there is the real part of a complex one, and can change fast with the wavelength. The mean index doesn't rise from 656 nm to 486, where it is 3.61 and 3.24, so it has no Abbe number.", "Sunlight (AM1.5G) offers 66.8 mA/cm² above the band gap of 0.47 eV, of which a film 500 nm thick on a mirror, with no reflection at its front, absorbs 65.5. With only the radiative loss of a perfect absorber with that gap, the film's efficiency would be 12.9%.", "The shift exceeds the gap that it corrects, so the strength of the absorption near the edge is uncertain. r²SCAN misplaces the f levels of La, so the transitions from or to them are unreliable.", "The remaining notes are on the crystal's structure and ground state.", "In r²SCAN, a gap as narrow as this crystal's is often half the real one, or less."], "on_the_method": {"known_error": "Our tests don't cover a spectrum that fails its checks."}}, "run_times": {"this_property": ["HSE06 single point with band energies, 2 runs (12 atoms, 147 k-points, bands at 3 k-points): 32 to 35 s each on 16 vCPUs (AMD EPYC).", "HSE06 single point (12 atoms, 147 k-points): 31 s on 16 vCPUs (AMD EPYC).", "r²SCAN single point with independent-particle optics (12 atoms, 288 k-points, 146 bands, k·p interpolation between the k-points): 96 s on 4 vCPUs (AMD EPYC).", "r²SCAN single point with independent-particle optics (12 atoms, 288 k-points, 1 k-point for the optics, 61 empty bands): 28 s on 4 vCPUs (AMD EPYC).", "Together these used 34 vCPU-minutes."]}}